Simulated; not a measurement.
{"formula": "Zr5Pt2.25Sb0.75", "space_group": "P6_3/mcm", "property": "random alloy", "of": {"alloy": "Zr5(Pt1-xSbx)3", "x": 0.25}, "method": {"name": "r²SCAN on a special quasirandom cell of 64 atoms, at 0 K and without the entropy of mixing", "program": "The DFT code, and icet 4.0 for the arrangement", "known_error": "We have no test on such alloys, and in our tests on eight alloys of two metals, the mixing energy missed the measured or fitted one by 17 meV per atom on average, and by 48 in Cu–Au."}, "notes": ["The distances are means over each shared site's 11 nearest atoms.", "The formation energy is relative to ω-Zr (lower in r²SCAN than its usual form), fcc Pt and rhombohedral Sb."], "values": {"mixing_energy_meV_per_atom": 16.2, "interaction_parameter_eV_per_shared_site": 0.231, "formation_energy_eV_per_atom": -0.854, "net_spin_moment_μB_per_atom": 0.0, "density_g_per_cm3": 9.93, "volume_Å3_per_atom": 20.62, "volume_above_vegards_law_percent": 0.3, "mean_nearest_neighbour_distances_Å": {"Zr–Pt": 2.92, "Zr–Sb": 2.99, "Pt–Pt": 3.22, "Pt–Sb": 3.43, "Sb–Sb": 3.44}}, "structure": {"cell": {"a": 8.304, "c": 5.525}, "sites": [["Zr", "4d", "1/3", "2/3", 0], ["Zr", "6g", 0.2456, 0, 0.25], [{"Pt": 0.75, "Sb": 0.25}, "6g", 0.6093, 0, 0.25]], "relaxed_in": "r²SCAN", "starting_structure": "one between the relaxed Zr5Pt3 and Zr5Sb3, both begun in the structure of Zr5Pt3, which is a calculated one from the Materials Project"}, "ground_state": {"method": "r²SCAN", "program": "dft", "energy_above_hull_meV_per_atom": 64}, "notes_on_the_results": {"notes": ["Among measured and predicted phases the hull is of Zr6PtSb2 (P-62m), Zr2Pt (I4/mcm) and ZrPt (Cmcm), and lies 48 meV per atom below the end members in this structure, from which the mixing energy is taken.", "The mixing energy takes the end members on the cell's own k-points, and would be 16.7 meV per atom with them on their usual meshes. In our tests on small cells of metals, the k-points left errors of up to 4 meV per atom in the mixing energy.", "The cell's spins were started in the ferromagnetic order that was found for Zr5Sb3. No other start was tried, so a lower state may exist, and a real alloy's spins may be disordered. The mixing energy is taken from each end member's own lowest state, which for Zr5Pt3 has no moments.", "The cell ended with next to no moment.", "The structure is the supercell's average, in Zr5Pt3's symmetry, and the atoms lie up to 0.27 Å from its sites. A learned potential took the relaxation's first steps, and DFT finished it."]}, "run_times": {"this_property": ["r²SCAN single point, 11 runs (16 atoms): from 12 s (175 k-points, light settings) to 61 s (175 k-points, spin-polarised, light settings) on 4 vCPUs, summing to 4.9 min.", "r²SCAN single point, 7 runs (spin-polarised, light settings): from 15 s (16 atoms, 175 k-points) to 1.9 min (32 atoms, 100 k-points) on 16 vCPUs (AMD EPYC), summing to 3.8 min.", "r²SCAN relaxation, 2 runs (16 atoms): 13 s (175 k-points, 6 steps) and 17 s (324 k-points, 4 steps) on 16 vCPUs (AMD EPYC).", "r²SCAN single point with band energies (16 atoms, 200 k-points, bands at 78 k-points): 12 s on 16 vCPUs (AMD EPYC).", "r²SCAN single point with density of states (16 atoms, 96 k-points, 768-point k-mesh for the density of states): 9 s on 16 vCPUs (AMD EPYC).", "r²SCAN+SOC single point with density of states (16 atoms, 96 k-points, 768-point k-mesh for the density of states): 45 s on 16 vCPUs (AMD EPYC).", "The learned potential PET-MAD, first guess at the structure, which DFT may not use (16 atoms): 9 s on 4 vCPUs (AMD EPYC).", "r²SCAN single point, 5 runs (16 atoms): from 14 s (150 k-points, light settings) to 92 s (150 k-points, spin-polarised, light settings) on 4 vCPUs (AMD EPYC), summing to 4.0 min.", "r²SCAN single point, 15 runs: from 11 s (16 atoms, 6×6×6 k-mesh, spin-polarised, light settings) to 2.8 min (64 atoms, 75 k-points) on 16 vCPUs (AMD EPYC), summing to 11 min.", "r²SCAN relaxation, 3 runs (spin-polarised, 4 steps): from 26 s (16 atoms, 175 k-points) to 12 min (64 atoms, 36 k-points) on 16 vCPUs (AMD EPYC), summing to 22 min.", "r²SCAN single point with band energies (16 atoms, 324 k-points, bands at 78 k-points, spin-polarised): 40 s on 16 vCPUs (AMD EPYC).", "The learned potential PET-OMat, relaxations of the shaken end members, with the choice of their supercell (64 atoms): 23 s on 4 vCPUs (Intel Xeon).", "icet and the learned potential PET-OMat, search for a special quasirandom structure, and its relaxation to start DFT from (64 atoms): 37 s on 4 vCPUs (AMD EPYC).", "r²SCAN relaxation, unconverged (64 atoms, 36 k-points, spin-polarised, 6 steps): 22 min on 16 vCPUs (AMD EPYC).", "Together these used 17 vCPU-hours.", "Of these, the runs added for a random alloy's supercell (methods run: r²SCAN, a learned potential) used 17 vCPU-hours.", "A calculation may also rest on runs that weren't added for it.", "Its runs, timed or not, include those on its pure end members."]}}